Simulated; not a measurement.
{"formula": "Rb2TaPo3O12", "space_group": "R-3m", "property": "optical response and colour of a metal", "method": {"name": "r²SCAN", "program": "dft", "known_error": "In our tests on 21 metals, its reflectance near 633 nm missed the measured one by 4 percentage points in the median, but by 19 to 28 in copper, TiN and AuAl₂, and in an earlier test by 38 in VN."}, "notes": ["The spectrum is that of independent particles, without local fields or spin–orbit coupling. The free electrons' damping isn't calculated, but taken as 0.1 eV. The transitions between bands are smeared by 0.1 eV, and their lifetimes, which would smooth peaks and dips, are left out.", "A reflectance is a flat surface's at normal incidence, and the colour is that of its mirror reflection in daylight. They and ε are means over polarisations. The film is free-standing and has that mean ε, and the sunlight is AM1.5G. The sphere is far smaller than the wavelength, and a value for a range is a mean over photon energy.", "The lowest plasmon is taken as the first energy at which ε₁ rises through zero with an ε₂ under 2, or under 5 if that zero is sharp. The strongest peak of energy loss can lie far higher. Over 8 eV ε₁ often grazes zero, so the plasmon can be many eV wide, and another zero could have counted. Its energy hasn't been tested against measurement.", "The remaining notes are on the crystal's structure and ground state.", "Nearly all the compounds of Po from which the hull is built are copies of like elements' compounds, so a missing competing phase is likelier than usual."], "structure": {"cell": {"a": 7.621, "c": 18.358}, "sites": [["Rb", "6c", 0, 0, 0.3673], ["Ta", "3a", 0, 0, 0], ["Po", "9d", 0.5, 0, 0.5], ["O", "18h", 0.1246, 0.8754, 0.9406], ["O", "18h", 0.1317, 0.8683, 0.195]], "relaxed_in": "r²SCAN", "starting_structure": "a guess, made by putting other elements into another crystal's structure, with its cell estimated from like compounds, by learned potentials and a fit to DFT's volumes"}, "values": {"unscreened_plasma_energy_of_free_electrons_eV": 1.6, "least_unscreened_plasma_energy_over_polarisations_eV": 1.52, "polarisation_of_plasmon_and_onset": "along c", "lowest_plasmon_eV": 21.53, "interband_onset_eV": 0.58, "reflectance_percent": {"450 nm": 19, "550 nm": 15, "633 nm": 17, "650 nm": 16}, "permittivity_at_633_nm": {"ε1": 4.5, "ε2": 2.5}, "interband_ε2": {"0.5 eV": 0.38, "0.75 eV": 2.8, "1 eV": 4.0, "1.25 eV": 1.8, "1.5 eV": 2.1, "2 eV": 2.6, "3 eV": 3.1, "5 eV": 1.4}, "colour_CIELAB": {"L*": 47, "a*": 2, "b*": -6, "C*": 6}, "sunlight_absorbed_by_an_opaque_piece_percent": 83, "daylight_through_a_10_nm_film_percent": 77, "width_of_hyperbolic_range_eV": 0.0, "absorption_of_a_small_sphere_in_water_um2_per_um3": {"400 to 700 nm": 11, "700 to 1350 nm": 6.3}, "mean_interband_ε2_from_800_to_2500_nm": 2.4}, "ground_state": {"method": "r²SCAN", "program": "dft", "energy_above_hull_meV_per_atom": 65, "magnetic_order": "none"}, "notes_on_the_results": {"notes": ["The free electrons' plasma energy is 1.60 eV (1.5 across c and 1.8 along c). The plasmon is given for light polarised along c, where the crystal conducts best. That polarisation's ε₁ first rises through zero at 0.63 eV, but with an ε₂ of 2.6 that is too damped to count as a plasmon. With such a loss a zero counts only if its width is under a fifth of its energy, and this one's width is 0.23 eV, which depends on the assumed damping. The lowest zero that is sharp, or has little loss, is the plasmon at 21.53 eV.", "Up to 8 eV, the mean ε₂ of the transitions between bands has local peaks of 4.3 at 0.9 eV, 2.6 at 2.0 eV, 3.6 at 2.7 eV and 4.7 at 6.1 eV. For light polarised along c, the ε₂ of the transitions between bands first reaches 1 at 0.58 eV. A clear window, in which it stays under 1 just above the plasmon, is looked for only where the plasmon lies under 5 eV.", "At 633 nm, depending on the polarisation, it reflects 15% across c and 19% along c, a contrast of 3 points by the unrounded values.", "Between 0.5 and 5 eV, a small sphere of it in water absorbs with its most prominent peak at 3.51 eV, where its cross-section for each volume is 25 μm² per μm³ and ε is 2.0 + 3.3i for the polarisation that absorbs most. The sphere's plasmon needs ε₁ near −3.5 and a small ε₂.", "From 0.53 eV to 0.62 eV, ε₁ is negative for one polarisation and positive for another. But to count as hyperbolic it has to be larger in size than ε₂ in both, and no such range is 0.05 eV wide. Within that stretch it comes nearest at 0.56 eV, where ε is 1.3 + 2.0i across c and −1.9 + 2.5i along c.", "The remaining notes are on the crystal's structure and ground state.", "The ground state's Fermi level lies about 0.9 eV above a gap of about 0.4 eV, with 1 electron between them for every 18 atoms."]}, "run_times": {"this_property": ["r²SCAN single point with independent-particle optics (18 atoms, 6×6×6 k-mesh, 96 empty bands, k·p interpolation between the k-points): 32 min on 4 vCPUs (Intel Xeon)."]}}